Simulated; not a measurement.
{"title": "BH₃(g) + H* → BH₂* + H₂(g), at a surface Si atom on H-covered Si(001)-2×1", "sort": "exchange with a surface group", "process": "epitaxy on Si from the vapour, or its doping, pretreatment or contamination", "equation": "BH₃(g) + H* → BH₂* + H₂(g)", "surface": "H-covered Si(001)-2×1: rows of dimers, eight to a cell. Each dangling bond bears H. The site is a surface Si atom. In the equation, * marks a group on the surface.", "molecules": ["borane"], "series": [{"series": "exchange with a surface group, as the reaction changes (crystal: Si; face: (001)-2×1; cover of the other sites: H; at a surface Si atom)", "what_changes": "the reaction", "here": "BH₃(g) + H* → BH₂* + H₂(g)"}, {"series": "exchange with a surface group, as the crystal changes (reaction: BH₃(g) + H* → BH₂* + H₂(g); face: (001)-2×1; cover of the other sites: H)", "what_changes": "the crystal", "here": "Si, at a surface Si atom"}, {"series": "exchange with a surface group, as the crystal changes (reaction: BH₃(g) + H* → BH₂* + H₂(g); face: (001)-2×1; cover of the other sites: H; strain: that of growth on Si; at a surface Si atom)", "what_changes": "the crystal", "here": "Si"}, {"series": "exchange with a surface group, as the face changes (reaction: BH₃(g) + H* → BH₂* + H₂(g); crystal: Si; cover of the other sites: H)", "what_changes": "the face", "here": "(001)-2×1, at a surface Si atom"}, {"series": "exchange with a surface group, as the site's atoms change (reaction: BH₃(g) + H* → BH₂* + H₂(g); crystal: Si; face: (001)-2×1; cover of the other sites: H)", "what_changes": "the site's atoms", "here": "at a surface Si atom"}, {"series": "exchange with a surface group, as the strain changes (reaction: BH₃(g) + H* → BH₂* + H₂(g); crystal: Si; face: (001)-2×1; cover of the other sites: H; at a surface Si atom)", "what_changes": "the strain", "here": "none"}, {"series": "exchange with a surface group, as a guest atom changes (reaction: BH₃(g) + H* → BH₂* + H₂(g); crystal: Si; face: (001)-2×1; cover of the other sites: H; at a surface Si atom)", "what_changes": "a guest atom", "here": "none"}], "method": {"slab": "The slab has 7 atomic layers, and was built at the bulk's r²SCAN+rVV10 lattice constants. Its lowest two layers are held, as is the underside's ending of H. The top's reconstruction and cover were chosen, and weren't tested against others. For this record DFT relaxed all but the 64 held atoms of the slab's 160 (Si₁₁₂H₄₈), in a periodic cell of 15.37 by 15.37 Å at 90° (2.36 nm²) that is 25 Å high.", "dft": "Plane-wave PAW DFT in our DFT code, with a cutoff of 510 eV (around which the plane waves fade out), the single k-point (0.25, 0.25), Gaussian smearing of 0.02 eV and a dipole correction. Each gas is one molecule in a box, at the same cutoff. Structures were converged on r²SCAN+rVV10's own forces, to 0.03 eV/Å unless a doubt says otherwise, by our optimiser, in which a learned potential only chooses the next point. Each energy is then a single point with a search for lower electronic states, magnetic ones included. The values in HSE06-D3(BJ), rev-vdW-DF2, RPBE and ωB97M-V are such single points on r²SCAN+rVV10's structures, and not those methods' own minima or saddles. RPBE has no dispersion term, so can put a state that dispersion binds, as it does a large adsorbed molecule, far too high.", "search": "Paths were searched with the potential PET-MAD (PET-MAD-S 1.6, learned from r²SCAN without spin), with D3(BJ) added. From 1 choice of reacting atoms it relaxed 240 poses with the bonds half made, tried to climb from 21 of them to saddles, and drove the bonds from 78 other starts, and found 0 paths. A path, or another reaction altogether, may exist.", "zero_point_terms": "They are harmonic, from the vibrations of 10 atoms at and around the reacting bonds, with all the others held. Each is for r²SCAN+rVV10's own states, and needn't suit a method whose value is between others."}, "known_errors": ["This sort of step hasn't been checked against measurements. Where 17 of our saddles' energies from the gas were set against experiments, mostly for small molecules on silicon and metals, r²SCAN+rVV10 was off by 0.38 eV on average (70% of their mean size), and too low in 16. On the same structures the error was 0.30 eV (55%) in rev-vdW-DF2, 0.28 eV (51%) in RPBE.", "In 94 random steps of this kind, a second search with two to four times the tries found a path more than 0.1 eV lower, or one with no barrier, in 6, where barriers averaged 1.0 eV. Six slower ones hadn't ended, and neither search can find a mechanism that wasn't among its routes.", "On our structures, mostly of non-metals, VASP's single points repeated 133 of r²SCAN+rVV10's barriers to 0.008 eV on average (1% of their mean size), and 159 reaction energies to 0.012 eV (1%). A finer k-mesh moved such values by under 0.01 eV on average (under 1%), and by 0.17 eV at most.", "Energies are electronic ones, extrapolated to no smearing, with no zero-point, thermal or entropy terms and no spin–orbit coupling. They hold for this slab and coverage, and the slab's size wasn't varied for this case."], "doubts": ["Some of these results are doubtful; see the notes after them."], "reacting_bonds": {"where_the_product's_search_began": "the two bonds swap partners", "bonds_to_form": ["B161–Si11", "H162–H159"], "bonds_to_break": ["B161–H162", "Si11–H159"]}, "outcome": "No path for this step was found, so the barrier is unknown. One search ended thus: “The search with the potential found no path.” The product is the lowest that a separate search with the potential found, relaxed by DFT.", "values": [{"quantity": "barrier", "definition": "No path was found.", "eV": null}, {"quantity": "reaction energy", "definition": "The energy of the products apart less that of the reactants apart. It's negative where the step releases energy.", "eV": {"r²SCAN+rVV10": -0.14, "HSE06-D3(BJ)": -0.16, "rev-vdW-DF2": -0.24, "RPBE": 0.03, "ωB97M-V": 0.1}, "agreement": "The slab's 4 methods with dispersion disagree on the sign, and span 0.34 eV, or 243% of r²SCAN+rVV10's value.", "zero_point_term_to_add_eV": {"r²SCAN+rVV10": -0.09}}], "states": {"about": "All of these are r²SCAN+rVV10's, unless a key names another method. An atom's number is its place in the cell, and a bonded neighbour is any atom within about 1.3 times the sum of the covalent radii, which at a saddle can be a mere contact. Stiff vibrations are the harmonic ones above 1300 cm⁻¹, of the atoms around the reacting bonds alone. Bader's charges are left out where their basins were doubtful, and on a slab with covalent bonds between like atoms, where their signs can mislead. Löwdin's are on another scale, and are too positive by the electrons that their orbitals miss, as their mean shows. A slab's gap and edges are those of the whole thin slab at its k-points, surface states and underside included, so they aren't the material's own. Those points omit Γ, so they can overstate even the slab's gap, and serve only to compare states. Where a molecule has no bound empty level, its LUMO is a state of its box. The dipole is the whole cell's, and is positive where its positive end is on top.", "in_order": [{"state": "the surface before the step", "is": "a minimum", "lengths_Å": {"Si11–H159": 1.49}, "stiff_vibrations_per_cm": [2154, 2161], "bonded_neighbours_Å": {"Si11": "H159 1.49, Si27 2.36, Si23 2.36, Si12 2.41", "H159": "Si11 1.49"}, "loewdin_charges_e": {"Si11": 0.15, "H159": -0.04, "mean of all atoms": 0.04}, "gap_eV": {"r²SCAN+rVV10": 1.98, "HSE06-D3(BJ)": 2.43}, "band_edges_from_the_vacuum_eV": {"r²SCAN+rVV10": {"highest_filled": -5.37, "lowest_empty": -3.4}, "HSE06-D3(BJ)": {"highest_filled": -5.62, "lowest_empty": -3.19}}, "dipole_e_Å": 0.21}, {"state": "the arriving gas", "is": "a molecule of BH₃", "lengths_Å": {"B161–H162": 1.19}, "stiff_vibrations_per_cm": [2560, 2691, 2692], "bonded_neighbours_Å": {"B161": "H163 1.19, H164 1.19, H162 1.19", "H162": "B161 1.19"}, "loewdin_charges_e": {"B161": 0.02, "H162": 0.06, "mean of all atoms": 0.05}, "homo_lumo_gap_eV": {"r²SCAN+rVV10": 6.27, "HSE06-D3(BJ)": 7.17}}, {"state": "the surface after the step", "is": "a minimum", "lengths_Å": {"B161–Si11": 1.92}, "stiff_vibrations_per_cm": [2115, 2471, 2552], "bonded_neighbours_Å": {"Si11": "B161 1.92, Si27 2.33, Si23 2.33", "B161": "H164 1.21, H163 1.21, Si11 1.92, Si12 2.09"}, "loewdin_charges_e": {"Si11": 0.47, "B161": -0.71, "mean of all atoms": 0.04}, "gap_eV": {"r²SCAN+rVV10": 1.55, "HSE06-D3(BJ)": 2.02}, "band_edges_from_the_vacuum_eV": {"r²SCAN+rVV10": {"highest_filled": -5.53, "lowest_empty": -3.98}, "HSE06-D3(BJ)": {"highest_filled": -5.78, "lowest_empty": -3.76}}, "dipole_e_Å": 0.0, "other_bonds_since_the_reactants": "Si12–B161 formed, and Si11–Si12 parted"}, {"state": "the leaving gas", "is": "a molecule of H₂", "lengths_Å": {"H162–H159": 0.74}, "stiff_vibrations_per_cm": [4427], "bonded_neighbours_Å": {"H159": "H162 0.74", "H162": "H159 0.74"}, "loewdin_charges_e": {"H159": 0.04, "H162": 0.04, "mean of all atoms": 0.04}, "homo_lumo_gap_eV": {"r²SCAN+rVV10": 10.91, "HSE06-D3(BJ)": 11.49}}]}, "structures": {"about": "Positions in Å of the reacting groups and the atoms that hold them, with the vacuum along +z. The slab is periodic in its plane, so two bonded atoms may be printed a cell apart. The minima and saddles are r²SCAN+rVV10's.", "the surface before the step": "Si11 8.41 7.69 14.99; Si12 10.81 7.69 14.99; Si23 7.80 5.76 13.77; Si27 7.80 9.61 13.77; H159 7.87 7.69 16.38", "the surface after the step": "Si11 8.24 7.69 14.95; Si12 11.25 7.69 15.15; Si23 7.75 5.74 13.76; Si27 7.75 9.63 13.76; B161 9.55 7.68 16.36; H163 9.66 6.64 16.96; H164 9.66 8.72 16.96"}, "notes_on_the_results": {"doubts": ["By the surface after the step, Si11–Si12 parted too. The equation doesn't show that, and the energies include it."]}, "run_times": ["relaxations with the learned potential PET-MAD and D3(BJ) (160 atoms): 26 s on 8 vCPUs (AMD EPYC).", "search for the step's paths with the learned potential PET-MAD and D3(BJ), 2 runs (164 atoms): 4,420 to 21,188 s each on 16 vCPUs (AMD EPYC, Intel Xeon).", "search for the lowest product with the learned potential PET-MAD and D3(BJ) (164 atoms): 397 s on 16 vCPUs (AMD EPYC).", "r²SCAN+rVV10 relaxation in our DFT code, with the learned potential PET-MAD choosing the steps, 2 runs (160 to 162 atoms): 40 to 84 s each on 16 vCPUs (AMD EPYC, Intel Xeon).", "r²SCAN+rVV10 single point in our DFT code, with a search for lower electronic states, 2 runs (160 to 162 atoms): 107 to 153 s each on 16 vCPUs (AMD EPYC).", "r²SCAN+rVV10 relaxation of a molecule in our DFT code, with the learned potential PET-MAD choosing the steps, 2 runs (2 to 4 atoms): 10 to 18 s each on 8 vCPUs (AMD EPYC).", "r²SCAN+rVV10 single point of a molecule in our DFT code, with a search for lower electronic states, 2 runs (2 to 4 atoms): 20 to 21 s each on 8 vCPUs (AMD EPYC).", "rev-vdW-DF2 single point of a molecule in our DFT code, with a search for lower electronic states, 2 runs (2 to 4 atoms): 9 to 14 s each on 8 vCPUs (AMD EPYC).", "RPBE single point of a molecule in our DFT code, with a search for lower electronic states, 2 runs (2 to 4 atoms): 6 to 9 s each on 8 vCPUs (AMD EPYC).", "HSE06-D3(BJ) single point of a molecule in our DFT code, with a search for lower electronic states, 2 runs (2 to 4 atoms): 12 to 15 s each on 8 vCPUs (AMD EPYC).", "ωB97M-V single point of a molecule in our DFT code, with a search for lower electronic states, 2 runs (2 to 4 atoms): 25 to 38 s each on 8 vCPUs (AMD EPYC).", "rev-vdW-DF2 single point in our DFT code, with a search for lower electronic states, 2 runs (160 to 162 atoms): 52 to 100 s each on 16 vCPUs (AMD EPYC).", "RPBE single point in our DFT code, with a search for lower electronic states, 2 runs (160 to 162 atoms): 42 to 73 s each on 16 vCPUs (AMD EPYC).", "HSE06-D3(BJ) single point in our DFT code, with a search for lower electronic states, 2 runs (160 to 162 atoms): 21 s each on one H200.", "ωB97M-V single point in our DFT code, with a search for lower electronic states (160 atoms): 59 s on one H100.", "ωB97M-V single point in our DFT code, with a search for lower electronic states (162 atoms): 74 s on one H200.", "r²SCAN+rVV10 force constants by finite differences in our DFT code, 2 runs (160 to 162 atoms): 325 to 703 s each on 16 vCPUs (AMD EPYC).", "r²SCAN+rVV10 force constants by finite differences in our DFT code, 2 runs (2 to 4 atoms): 28 to 39 s each on 8 vCPUs (AMD EPYC)."]}